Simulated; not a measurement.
{"formula": "TiV2Ir5", "space_group": "Pbam", "property": "magnetocrystalline anisotropy and orbital moments", "method": {"name": "r²SCAN with spin–orbit coupling, in the projected form, by second variation, summed by tetrahedra, without the spins' canting", "program": "dft", "known_error": "On 20 ferromagnetic metals in our tests, given their measured structures and orders, it had the measured easy direction for 16 and the anisotropy constant within a factor of two for 10, but another order can reverse its sign. r²SCAN has no unique form for spins that can tilt. On 60 random magnets with small cells, in the DFT code but with smearing, older PAW data and coarser k-meshes, the spin–orbit part in its multicollinear form, which we trust less, differed from the projected form's by a median of 21%, and had the other sign for 6."}, "notes": ["With so heavy an element, second variation can be a third off a self-consistent result.", "The anisotropy is for 0 K, and includes the dipolar energy. We haven't tested the orbital moments against measurements.", "An element's sites are numbered as they come in the structure."], "caution": "The crystal's structure or ground state is in some doubt; see the notes after the results.", "structure": {"cell": {"a": 5.423, "b": 10.805, "c": 3.86}, "sites": [["Ti", "2a", 0, 0, 0], ["V", "4h", 0.2107, 0.3641, 0.5], ["Ir", "2c", 0, 0.5, 0], ["Ir", "4g", 0.0216, 0.7505, 0], ["Ir", "4h", 0.2348, 0.1232, 0.5]], "relaxed_in": "r²SCAN", "starting_structure": "a calculated one from the Alexandria database"}, "values": {"anisotropy_constant_MJ_per_m3": 0.4, "anisotropy_energy_meV_per_magnetic_atom": 0.14, "easy_axis": "a", "hard_axis": "c", "direction_is_clear_of_the_k_point_error": true, "spin_magnetisation_T": 0.09, "orbital_moments_μB": {"spins along a": {"Ti": 0.006, "V": 0.003, "Ir1": 0.019, "Ir2": 0.024, "Ir3": 0.009}, "spins along b": {"Ti": 0.004, "V": 0.009, "Ir1": 0.013, "Ir2": 0.021, "Ir3": 0.009}}}, "ground_state": {"method": "r²SCAN", "program": "dft", "energy_above_hull_meV_per_atom": 85, "magnetic_order": "ferromagnetic"}, "notes_on_the_results": {"notes": ["Spin–orbit coupling is added to the collinear state by second variation. In r²SCAN the spin moments within atomic spheres are Ti 0.10, V 0.52, Ir1 −0.08, Ir2 −0.09, Ir3 −0.04 μB.", "The easiest direction is a. Spins along b cost 0.140 meV per magnetic atom more, and along c, the hardest, 0.831. The barrier between the first two is K = 0.396 MJ/m³, to within about 0.086 from the k-points and how they are summed.", "In meV per magnetic atom, the energy along b less that along a is made of +0.127 from spin–orbit coupling in second variation with smearing, +0.013 from removing the smearing and +0.000 from the dipolar fields between the atoms (without a sample's shape). Half the change in each element's spin–orbit energy is Ti +0.012, V +0.001, Ir +0.030. That splits what two elements cause together equally between them, and would add up to the first part if second order were exact. Here the shares add up to +0.043, which is far from it, so they are at best a rough guide to which element causes the anisotropy.", "Orbital moments are means over a site's atoms, projected on orthogonalised (Löwdin) atomic orbitals, in second variation, and positive where parallel to the atom's spin.", "The anisotropy field 2|K|/M would be 10.8 T and the hardness 7.62, but no field, magnetic hardness or energy product is given as a value where μ₀M is under 0.2 T.", "The dipolar part is summed over the spin density of the run without spin–orbit coupling. It leaves out each atom's field on itself, taking an atom to be all the points that lie nearest to it.", "In its projected form, r²SCAN sees the spin density only along the direction that is being tested, so a tilt of the spins away from that direction has no exchange field. Symmetry lets the spins cant when they lie along some of these directions. The projected form leaves out the energy of that canting, which can exceed the whole anisotropy, and reverse its sign.", "The finest k-mesh has 1,728 points. The directions' energies are summed on it by tetrahedra, which have no smearing but converge more slowly with the k-mesh. The density, the spin and orbital moments and the elements' shares have a Gaussian smearing of 0.1 eV. The PAW data and the cutoff, of 627 eV, are the defaults of the DFT code.", "The remaining notes are on the crystal's structure and ground state.", "DFT often gives a metal weak moments that the real one lacks, so this one's may not be real."]}, "run_times": {"this_property": ["r²SCAN single point (16 atoms, 216 k-points, spin-polarised): 43 s on 8 vCPUs (Intel Xeon).", "NumPy and SciPy, dipolar sum over the spin density: 8 s on 8 vCPUs (Intel Xeon).", "r²SCAN single point with force-theorem magnetic anisotropy, continued from the converged state (16 atoms, 216 k-points, 1,728-point k-mesh for the non-self-consistent bands, spin-polarised): 7.6 min on 8 vCPUs (Intel Xeon).", "Together these used 68 vCPU-minutes."]}}